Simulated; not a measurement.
{"series": "The antiphase boundary on (1 1 0) in zinc-blende GaP, by normal strain", "what_changes": "the normal strain", "about": "These values are gathered from the members' own records, and the series may have further members that aren't given here. A pair of members is compared in the methods that have both. The methods disagree on it if two put it in opposite orders, each by more than any stated margin, and it's otherwise too close to tell if one is within that margin. Signs are counted likewise. A percentage is null where the mean size is within the margin. Agreement between methods doesn't show that they're right.", "quantities": [{"quantity": "the fault's energy, in mJ/m²", "methods_and_checks": [{"for": ["−3% of normal strain", "+3% of normal strain"], "about": "r²SCAN relaxed a member in the DFT code, with plane waves and PAW, and any other functional is a single point on that structure, scaled to its own volume but for HSE06 and TASK. The strain lies along the normal, with the plane's lattice held, and the crystal free to shear. Every functional's energy is at r²SCAN's constant normal stress, and counts the work done against that, which is most of the strain's effect, so their agreement on it says little. Boundaries of this sort haven't been checked against measurements. The effect of strain or of carriers hasn't been checked against measurements."}, {"for": ["none"], "about": "r²SCAN relaxed a member in the DFT code, with plane waves and PAW, and any other functional is a single point on that structure, scaled to its own volume but for HSE06 and TASK. Boundaries of this sort haven't been checked against measurements."}], "members": [{"member": "−3% of normal strain", "r2SCAN": 590.0, "HSE06": 600.0, "PBEsol": 509.0, "LDA": 508.0}, {"member": "none", "r2SCAN": 580.0, "HSE06": 590.0, "PBEsol": 501.0, "LDA": 500.0}, {"member": "+3% of normal strain", "r2SCAN": 570.0, "HSE06": 581.0, "PBEsol": 492.0, "LDA": 492.0}], "agreement": {"margin": 2.0, "all methods": {"on_each_member's_sign": {"agree": 3, "disagree": 0}, "on_each_pair's_order": {"agree": 3, "disagree": 0}}, "HSE06 against r2SCAN": {"on_each_member's_sign": {"agree": 3, "disagree": 0}, "on_each_pair's_order": {"agree": 3, "disagree": 0}, "mean_difference": 10.3, "mean_absolute_difference_as_percent_of_the_mean_size": 1.8, "mean_absolute_difference_in_changes_between_members_as_percent_of_their_mean_size": 5.0}, "PBEsol against r2SCAN": {"on_each_member's_sign": {"agree": 3, "disagree": 0}, "on_each_pair's_order": {"agree": 3, "disagree": 0}, "mean_difference": -79.3, "mean_absolute_difference_as_percent_of_the_mean_size": 13.7, "mean_absolute_difference_in_changes_between_members_as_percent_of_their_mean_size": 15.0}, "LDA against r2SCAN": {"on_each_member's_sign": {"agree": 3, "disagree": 0}, "on_each_pair's_order": {"agree": 3, "disagree": 0}, "mean_difference": -80.0, "mean_absolute_difference_as_percent_of_the_mean_size": 13.8, "mean_absolute_difference_in_changes_between_members_as_percent_of_their_mean_size": 20.0}}}, {"quantity": "the narrowing of the gap in the repeated cell, in eV", "methods_and_checks": [{"for": ["−3% of normal strain", "+3% of normal strain"], "about": "Repeating the fault confines an edge that it doesn't bind, which lessens a narrowing or makes it negative. A lone fault has no such part. r²SCAN relaxed a member in the DFT code, with plane waves and PAW, and any other functional is a single point on that structure, scaled to its own volume but for HSE06 and TASK. Against 12 measured falls of an exciton's energy at stacking faults, HSE06's narrowing had a median error of 23% (0.03 eV). It was within 15% for six of seven faults in 4H-SiC and 78% too large for the (4,1) fault, and 31 to 52% too small in GaN, ZnO and GaAs. Other boundaries' levels weren't checked. Cells half as long again moved five narrowings by 0.02 eV (14%) on average, and more than doubled 3C-SiC's, which is polar. The effect of strain or of carriers hasn't been checked against measurements."}, {"for": ["none"], "about": "Repeating the fault confines an edge that it doesn't bind, which lessens a narrowing or makes it negative. A lone fault has no such part. r²SCAN relaxed a member in the DFT code, with plane waves and PAW, and any other functional is a single point on that structure, scaled to its own volume but for HSE06 and TASK. Against 12 measured falls of an exciton's energy at stacking faults, HSE06's narrowing had a median error of 23% (0.03 eV). It was within 15% for six of seven faults in 4H-SiC and 78% too large for the (4,1) fault, and 31 to 52% too small in GaN, ZnO and GaAs. Other boundaries' levels weren't checked. Cells half as long again moved five narrowings by 0.02 eV (14%) on average, and more than doubled 3C-SiC's, which is polar."}], "members": [{"member": "−3% of normal strain", "HSE06": 0.489, "r2SCAN": 0.443, "TASK": 0.498}, {"member": "none", "HSE06": 0.56, "r2SCAN": 0.512, "TASK": 0.578}, {"member": "+3% of normal strain", "HSE06": 0.428, "r2SCAN": 0.446, "TASK": 0.51}], "agreement": {"margin": 0.01, "all methods": {"on_each_member's_sign": {"agree": 3, "disagree": 0}, "on_each_pair's_order": {"agree": 2, "disagree": 1}}, "r2SCAN against HSE06": {"on_each_member's_sign": {"agree": 3, "disagree": 0}, "on_each_pair's_order": {"agree": 2, "disagree": 0, "too_close_to_tell": 1}, "mean_difference": -0.0253, "mean_absolute_difference_as_percent_of_the_mean_size": 7.6, "mean_absolute_difference_in_changes_between_members_as_percent_of_their_mean_size": 50.0}, "TASK against HSE06": {"on_each_member's_sign": {"agree": 3, "disagree": 0}, "on_each_pair's_order": {"agree": 2, "disagree": 1}, "mean_difference": 0.0363, "mean_absolute_difference_as_percent_of_the_mean_size": 7.4, "mean_absolute_difference_in_changes_between_members_as_percent_of_their_mean_size": 55.3}}}]}